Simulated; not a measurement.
{"formula": "Ba2Ca(BO3)2", "space_group": "C2/m", "property": "point defect", "of": {"defect": "Gd on Ca's site"}, "method": {"name": "HSE06 supercell at one k-point, with the atoms held where r²SCAN left them after a search in PBEsol, and corrected for its size, with the 4f electrons of Gd held in the core, as many as Gd³⁺ has", "program": "VASP 6.6.1, with our DFT code for the band gap and the permittivities, and pydefect 0.10.1 for the correction", "known_error": "This sort of defect wasn't checked systematically, but donors' levels deeper than 0.1 eV were 0.3 eV from measured ones on average, and anion vacancies' 0.5 eV; any level at which the 4f shell of Gd gains or loses an electron is missing, and so is any charge that needs one."}, "notes": ["Charges from +1 to −1 were calculated, in a supercell of 66 atoms whose images lie 9.7 Å apart. There, at one mean-value k-point, away from Γ, VASP relaxed eleven defect structures with PBEsol, and then, with r²SCAN, the best at each charge that the defect held. A relaxation stops, often at its first step in the second functional, once it is predicted to gain under 4 meV more in the first or 8 meV in the second, and that gain is counted. One that runs out of steps may have up to 50 meV left. The size correction (after Kumagai and Oba) uses a static permittivity of 10.9 to 13.0 by axis.", "The 4f electrons of Gd are held in the core, so any band edge, level or trapping that they would bring is left out.", "Only the nearest neighbours are listed, so longer bonds may be left out.", "The remaining notes are on the crystal's structure and ground state.", "The gap in r²SCAN is typically 20 to 30% too narrow, by our tests."], "caution": "Some of these results are doubtful; see the notes after them.", "structure": {"cell": {"a": 9.674, "b": 5.446, "c": 6.64, "beta": 119.52}, "sites": [["Ba", "4i", 0.2115, 0, 0.6843], ["Ca", "2a", 0, 0, 0], ["B", "4i", 0.4371, 0, 0.2449], ["O", "4i", 0.2771, 0, 0.1763], ["O", "8j", 0.0176, 0.2805, 0.2733]], "relaxed_in": "r²SCAN", "starting_structure": "a measured one from the Crystallography Open Database"}, "values": {"host_band_gap_eV": 5.9, "stable_charges": null, "transition_levels": [{"charges": "+1/0", "above_valence_band_eV": null, "below_conduction_band_eV": null}, {"charges": "0/-1", "above_valence_band_eV": null, "below_conduction_band_eV": null}]}, "ground_state": {"method": "r²SCAN", "program": "our DFT code", "energy_above_hull_meV_per_atom": 0, "magnetic_order": "none"}, "notes_on_the_results": {"notes": ["VASP then ran HSE06 on four of the defect's structures and on the perfect cell, with the atoms held. Those are the states that were stable in r²SCAN or might become so, and the hybrid hasn't tested any other charge. The valence-band top is the perfect cell's highest level, moved by r²SCAN's step from its k-point to the true top, and the gap of 5.9 eV is HSE06's by our DFT code.", "As the Fermi level rises through the gap, the defect's charge seems to go from +1 to 0, then −1. (+1/0) isn't settled: at a charge of 0, the study in r²SCAN, with self-interaction taken out, traps its electron, and the hybrid binds it less than that study does, and by under 0.6 eV if at all, on a structure from that study. Whatever that state's energy, the charges +1 and −1 cross 5.49 eV above the valence-band top and 0.40 eV below the conduction-band bottom, so the donor level is at least that deep. (0/−1) isn't settled: at a charge of 0, the study in r²SCAN, with self-interaction taken out, traps its electron, and the hybrid binds it less than that study does, and by under 0.6 eV if at all, on a structure from that study. The charge of −1 may not be stable at all, since the state at a charge of 0 may lie lower.", "Counting from the valence-band top, the study from r²SCAN's energies, in the same gap, has (+1/0) at 5.08 eV; (0/−1) unsettled at 5.79 eV. That study's energy at a charge of 0 isn't plain r²SCAN's, whose self-interaction tends to spread a carrier. The trapped electron's energy is taken from its orbital, as calculated in the same structure without that carrier. Not all of that study's levels are settled.", "At a charge of +1, it has 6 O at 2.26 to 2.29 Å, where Ca had 6 O at 2.32 Å. At a charge of −1, it has 6 O at 2.29 to 2.45 Å, where Ca had 6 O at 2.32 Å, and lies 0.3 Å off the site.", "With self-interaction taken out, the study in r²SCAN traps an electron 0.82 eV from the conduction-band bottom, at a charge of 0. Methods can differ by half an eV or more on such a carrier, even on one structure.", "These further numbers aren't settled. A state at a charge of 0 isn't counted, since a carrier is bound less than in r²SCAN with its self-interaction taken out. If it is counted, then by HSE06's own states, at +1, 0 and −1, (+1/0) lies 0.48 eV below the conduction-band bottom, and (0/−1) lies 0.33 eV below the conduction-band bottom.", "HSE06 often makes so wide a gap too narrow, by a few tenths of an eV or, in the widest, by over 2 eV, so levels may lie further from one edge or both than is given, and one just inside the true gap may be missed."]}, "run_times": {"this_property": ["Our DFT code, r²SCAN single point (11 atoms, 60 k-points): 13 s on 4 vCPUs (AMD EPYC).", "Our DFT code, HSE06 single point (11 atoms, 36 k-points): 19 s on 16 vCPUs (AMD EPYC).", "Our DFT code, r²SCAN single point with band energies (11 atoms, 135 k-points, bands at 4 k-points): 17 s on 4 vCPUs (AMD EPYC).", "Our DFT code, r²SCAN DFPT Γ-point phonons, permittivity and Born charges with their ground state (11 atoms, 60 k-points, further k-points of its own for the field's response): 18 s on 16 vCPUs (AMD EPYC).", "pydefect, finite-size charge corrections, 22 runs: 2 to 7 s each on 4 vCPUs (AMD EPYC), summing to 75 s.", "Its runs, timed or not, include those on the perfect crystal, and the semilocal search for the defect's structures."]}}